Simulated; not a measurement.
{"material": "β-Al₁.₅In₀.₅O₃/β-Al₀.₇₅Ga₁.₂₅O₃ on β-Al₀.₇₅Ga₁.₂₅O₃(−201)", "family": "junctions of β-Ga₂O₃'s alloys", "design": {"substrate": "beta-Al0.75Ga1.25O3", "face": "-201", "first": "beta-Al1.5In0.5O3", "second": "beta-Al0.75Ga1.25O3"}, "junction": "β-Al₁.₅In₀.₅O₃/β-Al₀.₇₅Ga₁.₂₅O₃ on β-Al₀.₇₅Ga₁.₂₅O₃(−201)", "structure": "β-gallia", "substrate": "β-Al₀.₇₅Ga₁.₂₅O₃", "face": "(−201)", "method": {"program": "dft", "version": "0.2.0 for most permittivities and relaxations of superlattices", "settings": "PAW at 520 eV. Each layer is relaxed in r²SCAN as a strained bulk crystal. Its band edges are those of a dielectric-dependent hybrid, which is PBE0 with its share of exact exchange set once to the inverse of the layer's electronic permittivity in r²SCAN. r²SCAN adds the shifts from a finer k-mesh and from spin–orbit coupling. The potentials at the atoms of an r²SCAN superlattice line up the two layers, whose middles are held while the interfaces relax, and the barriers are the mean of its two interfaces'."}, "check_against_measurements": {"summary": "The barrier for electrons was compared with 10 measured junctions of β-(Al,Ga)₂O₃ on β-Ga₂O₃ (Bhuiyan et al., 2020, 2021 and 2023; Wakabayashi et al., 2018), each a valence offset from photoemission plus measured gaps, with up to 52% Al, which was rounded to eighths. Its mean error was 0.07 eV in a value and 0.12 eV in a change between two junctions, but nine of the ten come from one laboratory and are uncertain by 0.15 to 0.2 eV, and four are on (100), which isn't offered here since its calculated value depends by up to 0.2 eV on where the alloy's cell is cut. The barrier for holes, on which the type of alignment rests, failed its check, and the face's effect, alloys with In or more Al, other substrates and the gaps are unchecked.", "properties": {"barrier for electrons": {"bar": "met", "least_change_taken_as_resolved": "0.2 eV"}}, "failed": {"barrier for holes": "an error in a change of 0.133 eV, against a bar of 0.06 and 0.125 for predicting no change"}}, "warnings": "An alloy is one small ordered cell, the interfaces are undoped, and the atoms don't vibrate. Whether a layer could be grown, or would relax its strain, separate or take another structure, is untested.", "definitions": "The barrier for electrons is the second layer's conduction edge less the first's, and that for holes is the first's valence edge less the second's. Of the four methods, the last is the result, and the only one that the check against measurements speaks of. The substrate only sets the lattice in the plane. Strain is positive under tension, against a lattice that in an alloy is interpolated linearly between calculated ones.", "barriers_from_the_first_layer_into_the_second_eV": {"r²SCAN": {"electrons": -0.338, "holes": 0.328}, "HSE06": {"electrons": -0.244, "holes": 0.308}, "dielectric-dependent hybrid": {"electrons": -0.304, "holes": 0.161}, "that hybrid with spin–orbit coupling": {"electrons": -0.305, "holes": 0.16}}, "calculated_alignment": "staggered (type II)", "layers": [{"material": "β-Al₁.₅In₀.₅O₃", "is_an_ordered_model_of_an_alloy": true, "strains_along_the_cell_vectors_in_the_plane_percent": [-2.1, -1.45], "principal_strains_in_the_plane_percent": [-2.1, -1.45], "strain_along_the_growth_percent": 1.93, "mean_bonds_A": {"In–O": 2.125, "Al–O": 1.954, "Al–O in tetrahedra": 1.767}, "electronic_permittivity_r2scan": 3.22, "share_of_exact_exchange": 0.311, "orbitals_of_the_edges_r2scan": {"valence": {"O 2s": 0.005, "O 2p": 0.971, "Al 3p": 0.018}, "conduction": {"O 2s": 0.281, "O 2p": 0.103, "In 5s": 0.314, "In 5p": 0.027, "Al 3s": 0.266, "Al 3p": 0.009}}, "gap_eV": {"r²SCAN": 3.671, "HSE06": 4.731, "dielectric-dependent hybrid": 6.089, "that hybrid with spin–orbit coupling": 6.091}, "structure_before_relaxing_A": {"symbols": ["O", "O", "O", "O", "O", "O", "O", "O", "O", "O", "O", "O", "In", "Al", "In", "Al", "Al", "Al", "Al", "Al"], "cell": [[14.530355, 0.0, 0.0], [0.0, 2.991, 0.0], [3.450565, 0.0, 4.704523]], "positions": [[3.262524, 0.0, 1.020881], [10.527702, 1.4955, 1.020881], [12.891971, 0.0, 1.034995], [5.626793, 1.4955, 1.034995], [8.121456, 0.0, 1.246699], [15.386634, 1.4955, 1.246699], [9.859464, 0.0, 3.457824], [2.594287, 1.4955, 3.457824], [5.088949, 0.0, 3.669528], [12.354127, 1.4955, 3.669528], [14.718396, 0.0, 3.683641], [7.453219, 1.4955, 3.683641], [4.961024, 0.0, 0.028227], [12.226202, 1.4955, 0.028227], [13.019896, 0.0, 4.676296], [5.754718, 1.4955, 4.676296], [14.551091, 0.0, 1.811241], [7.285913, 1.4955, 1.811241], [3.429829, 0.0, 2.893281], [10.695007, 1.4955, 2.893281]]}, "structure_after_relaxing_A": {"symbols": ["O", "O", "O", "O", "O", "O", "O", "O", "O", "O", "O", "O", "In", "Al", "In", "Al", "Al", "Al", "Al", "Al"], "cell": [[14.530355, 0.0, 0.0], [0.0, 2.991, 0.0], [3.389881, 0.0, 4.743975]], "positions": [[3.07377, -0.0, 1.120465], [10.735732, 1.4955, 1.039953], [13.026446, 0.0, 0.910604], [5.621285, 1.4955, 1.245634], [7.969876, 0.0, 1.407466], [15.309488, 1.4955, 1.292704], [9.950361, 0.0, 3.336509], [2.610749, 1.4955, 3.451271], [4.893791, 0.0, 3.833371], [12.298951, 1.4955, 3.498341], [14.846467, 0.0, 3.62351], [7.184505, 1.4955, 3.704022], [4.935744, 0.0, 0.002674], [12.388781, 1.4955, -0.0583], [12.984492, 0.0, 4.741301], [5.531456, 1.4955, 4.802275], [14.553916, 0.0, 1.824532], [7.190159, 1.4955, 1.942377], [3.36632, 0.0, 2.919443], [10.730078, 1.4955, 2.801598]]}}, {"material": "β-Al₀.₇₅Ga₁.₂₅O₃", "is_an_ordered_model_of_an_alloy": true, "strains_along_the_cell_vectors_in_the_plane_percent": [0.0, 0.0], "principal_strains_in_the_plane_percent": [-0.0, 0.0], "strain_along_the_growth_percent": -0.1, "mean_bonds_A": {"Al–O": 1.936, "Ga–O": 1.988, "Ga–O in tetrahedra": 1.843}, "electronic_permittivity_r2scan": 3.45, "share_of_exact_exchange": 0.29, "orbitals_of_the_edges_r2scan": {"valence": {"O 2p": 0.985, "Ga 4p": 0.005}, "conduction": {"O 2s": 0.309, "O 2p": 0.052, "Al 3s": 0.131, "Ga 4s": 0.496, "Ga 4p": 0.011}}, "gap_eV": {"r²SCAN": 3.66, "HSE06": 4.795, "dielectric-dependent hybrid": 5.946, "that hybrid with spin–orbit coupling": 5.946}, "structure_before_relaxing_A": {"symbols": ["O", "O", "O", "O", "O", "O", "O", "O", "O", "O", "O", "O", "Al", "Al", "Al", "Ga", "Ga", "Ga", "Ga", "Ga"], "cell": [[14.530355, 0.0, 0.0], [0.0, 2.991, 0.0], [3.385299, 0.0, 4.632968]], "positions": [[3.248361, 0.0, 1.005354], [10.513539, 1.4955, 1.005354], [12.877612, 0.0, 1.019253], [5.612435, 1.4955, 1.019253], [8.104161, 0.0, 1.227737], [15.369338, 1.4955, 1.227737], [9.811494, 0.0, 3.405232], [2.546316, 1.4955, 3.405232], [5.038042, 0.0, 3.613715], [12.30322, 1.4955, 3.613715], [14.667293, 0.0, 3.627614], [7.402115, 1.4955, 3.627614], [4.960633, 0.0, 0.027798], [12.22581, 1.4955, 0.027798], [12.955022, 0.0, 4.60517], [5.689844, 1.4955, 4.60517], [14.525964, 0.0, 1.783693], [7.260786, 1.4955, 1.783693], [3.389691, 0.0, 2.849275], [10.654869, 1.4955, 2.849275]]}, "structure_after_relaxing_A": {"symbols": ["O", "O", "O", "O", "O", "O", "O", "O", "O", "O", "O", "O", "Al", "Al", "Al", "Ga", "Ga", "Ga", "Ga", "Ga"], "cell": [[14.530355, 0.0, 0.0], [0.0, 2.991, 0.0], [3.400521, 0.0, 4.628432]], "positions": [[3.30967, 0.0, 0.994753], [10.526318, 1.4955, 0.982603], [12.834397, -0.0, 0.978918], [5.634833, 1.4955, 0.960119], [8.169045, 0.0, 1.182758], [15.360986, 1.4955, 1.227506], [9.8053, -0.0, 3.434029], [2.484956, 1.4955, 3.448202], [5.045554, 0.0, 3.590169], [12.34493, 1.4955, 3.650314], [14.651813, -0.0, 3.663766], [7.463234, 1.4955, 3.630323], [4.983233, 0.0, 0.006579], [12.187072, 1.4955, 0.017286], [12.986384, 0.0, 4.624654], [5.713188, 1.4955, 4.613588], [14.468438, -0.0, 1.803399], [7.278857, 1.4955, 1.768512], [3.368653, -0.0, 2.856913], [10.691898, 1.4955, 2.849924]]}}], "superlattice": {"thicknesses_A": {"β-Al₀.₇₅Ga₁.₂₅O₃": 13.9, "β-Al₁.₅In₀.₅O₃": 14.2}, "atoms_held": [1, 4, 7, 10, 13, 16, 19, 22, 25, 28, 31, 34, 37, 40, 43, 46, 49, 52, 55, 58, 61, 64, 67, 70, 73, 76, 79, 82, 85, 88, 91, 94, 97, 100, 103, 106, 109, 112, 115, 118], "structure_before_relaxing_A": {"symbols": ["O", "O", "O", "O", "O", "O", "O", "O", "O", "O", "O", "O", "O", "O", "O", "O", "O", "O", "O", "O", "O", "O", "O", "O", "O", "O", "O", "O", "O", "O", "O", "O", "O", "O", "O", "O", "Al", "Al", "Al", "Al", "Al", "Al", "Al", "Al", "Al", "Ga", "Ga", "Ga", "Ga", "Ga", "Ga", "Ga", "Ga", "Ga", "Ga", "Ga", "Ga", "Ga", "Ga", "Ga", "O", "O", "O", "O", "O", "O", "O", "O", "O", "O", "O", "O", "O", "O", "O", "O", "O", "O", "O", "O", "O", "O", "O", "O", "O", "O", "O", "O", "O", "O", "O", "O", "O", "O", "O", "O", "In", "In", "In", "Al", "Al", "Al", "In", "In", "In", "Al", "Al", "Al", "Al", "Al", "Al", "Al", "Al", "Al", "Al", "Al", "Al", "Al", "Al", "Al"], "cell": [[14.530355, 0.0, 0.0], [0.0, 2.991, 0.0], [5.840851, 0.0, 28.117221]], "positions": [[3.30967, 0.0, 0.994753], [6.710191, 0.0, 5.623185], [10.110712, 0.0, 10.251617], [10.526318, 1.4955, 0.982603], [13.926839, 1.4955, 5.611035], [2.797005, 1.4955, 10.239467], [12.834397, 0.0, 0.978918], [1.704563, 0.0, 5.60735], [5.105084, 0.0, 10.235782], [5.634833, 1.4955, 0.960119], [9.035354, 1.4955, 5.588551], [12.435875, 1.4955, 10.216983], [8.169045, 0.0, 1.182758], [11.569566, 0.0, 5.81119], [14.970087, 0.0, 10.439622], [0.830631, 1.4955, 1.227506], [4.231152, 1.4955, 5.855938], [7.631673, 1.4955, 10.48437], [9.8053, 0.0, 3.434029], [13.205821, 0.0, 8.062461], [16.606342, 0.0, 12.690893], [2.484956, 1.4955, 3.448202], [5.885477, 1.4955, 8.076634], [9.285998, 1.4955, 12.705066], [5.045554, 0.0, 3.590169], [8.446075, 0.0, 8.218601], [11.846596, 0.0, 12.847033], [12.34493, 1.4955, 3.650314], [15.745451, 1.4955, 8.278746], [4.615617, 1.4955, 12.907178], [14.651813, 0.0, 3.663766], [3.521979, 0.0, 8.292198], [6.9225, 0.0, 12.92063], [7.463234, 1.4955, 3.630323], [10.863755, 1.4955, 8.258755], [14.264276, 1.4955, 12.887187], [4.983233, 0.0, 0.006579], [8.383754, 0.0, 4.635011], [11.784275, 0.0, 9.263443], [12.187072, 1.4955, 0.017286], [1.057238, 1.4955, 4.645718], [4.457759, 1.4955, 9.27415], [12.986384, 0.0, 4.624654], [16.386905, 0.0, 9.253086], [5.257071, 0.0, 13.881518], [5.713188, 1.4955, 4.613588], [9.113709, 1.4955, 9.24202], [12.51423, 1.4955, 13.870452], [14.468438, 0.0, 1.803399], [3.338604, 0.0, 6.431831], [6.739125, 0.0, 11.060263], [7.278857, 1.4955, 1.768512], [10.679378, 1.4955, 6.396944], [14.079899, 1.4955, 11.025376], [3.368653, 0.0, 2.856913], [6.769174, 0.0, 7.485345], [10.169695, 0.0, 12.113777], [10.691898, 1.4955, 2.849924], [14.092419, 1.4955, 7.478356], [2.962585, 1.4955, 12.106788], [13.275333, 0.0, 15.005761], [16.665214, 0.0, 19.749736], [5.52474, 0.0, 24.493711], [6.40694, 1.4955, 14.925249], [9.796821, 1.4955, 19.669224], [13.186702, 1.4955, 24.413199], [8.697654, 0.0, 14.7959], [12.087535, 0.0, 19.539875], [15.477416, 0.0, 24.28385], [15.822848, 1.4955, 15.13093], [4.682374, 1.4955, 19.874905], [8.072255, 1.4955, 24.61888], [3.641084, 0.0, 15.292762], [7.030965, 0.0, 20.036737], [10.420846, 0.0, 24.780712], [10.980696, 1.4955, 15.178], [14.370577, 1.4955, 19.921975], [17.760458, 1.4955, 24.66595], [5.621569, 0.0, 17.221805], [9.01145, 0.0, 21.96578], [12.401331, 0.0, 26.709755], [12.812312, 1.4955, 17.336567], [16.202193, 1.4955, 22.080542], [19.592074, 1.4955, 26.824517], [15.095354, 0.0, 17.718667], [18.485235, 0.0, 22.462642], [7.344761, 0.0, 27.206617], [7.970159, 1.4955, 17.383637], [11.36004, 1.4955, 22.127612], [14.749921, 1.4955, 26.871587], [10.517675, 0.0, 17.508806], [13.907556, 0.0, 22.252781], [17.297437, 0.0, 26.996756], [17.386068, 1.4955, 17.589318], [6.245594, 1.4955, 22.333293], [9.635475, 1.4955, 27.077268], [15.137307, 0.0, 13.88797], [3.996833, 0.0, 18.631945], [7.386714, 0.0, 23.37592], [8.059989, 1.4955, 13.826996], [11.44987, 1.4955, 18.570971], [14.839751, 1.4955, 23.314946], [8.6557, 0.0, 18.626597], [12.045581, 0.0, 23.370572], [15.435462, 0.0, 28.114547], [15.733019, 1.4955, 18.687571], [19.1229, 1.4955, 23.431546], [2.141575, 1.4955, 0.0583], [10.225124, 0.0, 15.709828], [13.615005, 0.0, 20.453803], [17.004886, 0.0, 25.197778], [17.391722, 1.4955, 15.827673], [6.251248, 1.4955, 20.571648], [9.641129, 1.4955, 25.315623], [13.567883, 0.0, 16.804739], [16.957764, 0.0, 21.548714], [5.81729, 0.0, 26.292689], [6.401286, 1.4955, 16.686894], [9.791167, 1.4955, 21.430869], [13.181048, 1.4955, 26.174844]]}, "structure_after_relaxing_A": {"symbols": ["O", "O", "O", "O", "O", "O", "O", "O", "O", "O", "O", "O", "O", "O", "O", "O", "O", "O", "O", "O", "O", "O", "O", "O", "O", "O", "O", "O", "O", "O", "O", "O", "O", "O", "O", "O", "Al", "Al", "Al", "Al", "Al", "Al", "Al", "Al", "Al", "Ga", "Ga", "Ga", "Ga", "Ga", "Ga", "Ga", "Ga", "Ga", "Ga", "Ga", "Ga", "Ga", "Ga", "Ga", "O", "O", "O", "O", "O", "O", "O", "O", "O", "O", "O", "O", "O", "O", "O", "O", "O", "O", "O", "O", "O", "O", "O", "O", "O", "O", "O", "O", "O", "O", "O", "O", "O", "O", "O", "O", "In", "In", "In", "Al", "Al", "Al", "In", "In", "In", "Al", "Al", "Al", "Al", "Al", "Al", "Al", "Al", "Al", "Al", "Al", "Al", "Al", "Al", "Al"], "cell": [[14.530355, 0.0, 0.0], [0.0, 2.991, 0.0], [5.840851, 0.0, 28.117221]], "positions": [[3.224475, -0.0, 0.927933], [6.710191, 0.0, 5.623185], [10.10414, -0.0, 10.251528], [10.721163, 1.4955, 0.999487], [13.926839, 1.4955, 5.611035], [2.811487, 1.4955, 10.197018], [12.966137, 0.0, 0.858816], [1.704563, 0.0, 5.60735], [5.095677, -0.0, 10.271902], [5.522637, 1.4955, 0.892617], [9.035354, 1.4955, 5.588551], [12.413576, 1.4955, 10.205683], [7.947945, -0.0, 1.27775], [11.569566, 0.0, 5.81119], [14.972348, -0.0, 10.453491], [0.919206, 1.4955, 1.219263], [4.231152, 1.4955, 5.855938], [7.61135, 1.4955, 10.47858], [9.79833, 0.0, 3.405909], [13.205821, 0.0, 8.062461], [16.804959, 0.0, 12.591916], [2.507742, 1.4955, 3.453552], [5.885477, 1.4955, 8.076634], [9.259157, 1.4955, 12.680361], [5.050587, 0.0, 3.546393], [8.446075, 0.0, 8.218601], [11.765521, -0.0, 12.95333], [12.358838, 1.4955, 3.660785], [15.745451, 1.4955, 8.278746], [4.686948, 1.4955, 12.987142], [14.661873, 0.0, 3.649392], [3.521979, 0.0, 8.292198], [6.951419, -0.0, 12.969346], [7.440815, 1.4955, 3.670247], [10.863755, 1.4955, 8.258755], [14.086829, 1.4955, 12.851156], [4.889022, -0.0, -0.055527], [8.383754, 0.0, 4.635011], [11.76972, -0.0, 9.254842], [12.337763, 1.4955, -0.109834], [1.057238, 1.4955, 4.645718], [4.463528, 1.4955, 9.260354], [12.998073, 0.0, 4.622161], [16.386905, 0.0, 9.253086], [5.303095, -0.0, 13.955565], [5.699814, 1.4955, 4.622001], [9.113709, 1.4955, 9.24202], [12.395273, 1.4955, 13.997744], [14.544061, 0.0, 1.769314], [3.338604, 0.0, 6.431831], [6.74863, -0.0, 11.107899], [7.080389, 1.4955, 1.844847], [10.679378, 1.4955, 6.396944], [14.05151, 1.4955, 11.000031], [3.35486, 0.0, 2.793675], [6.769174, 0.0, 7.485345], [10.149488, -0.0, 12.120592], [10.718638, 1.4955, 2.860661], [14.092419, 1.4955, 7.478356], [3.136, 1.4955, 12.027075], [13.345179, 0.0, 15.068159], [16.665214, 0.0, 19.749736], [5.520008, -0.0, 24.488379], [6.234286, 1.4955, 14.930078], [9.796821, 1.4955, 19.669224], [13.135059, 1.4955, 24.473069], [8.590421, -0.0, 14.896847], [12.087535, 0.0, 19.539875], [15.467485, -0.0, 24.271202], [15.960284, 1.4955, 15.138645], [4.682374, 1.4955, 19.874905], [8.070964, 1.4955, 24.637681], [3.858409, 0.0, 15.208261], [7.030965, 0.0, 20.036737], [10.394845, 0.0, 24.73464], [10.901649, 1.4955, 15.205283], [14.370577, 1.4955, 19.921975], [17.758577, 1.4955, 24.656607], [5.655702, -0.0, 17.277976], [9.01145, 0.0, 21.96578], [12.183998, -0.0, 26.799177], [12.813478, 1.4955, 17.348828], [16.202193, 1.4955, 22.080542], [19.607859, 1.4955, 26.828898], [15.112417, 0.0, 17.739347], [18.485235, 0.0, 22.462642], [7.410423, 0.0, 27.115106], [7.983311, 1.4955, 17.362441], [11.36004, 1.4955, 22.127612], [14.624351, 1.4955, 26.864034], [10.517548, -0.0, 17.528645], [13.907556, 0.0, 22.252781], [17.270047, -0.0, 26.956795], [17.440746, 1.4955, 17.532715], [6.245594, 1.4955, 22.333293], [9.787495, 1.4955, 27.08426], [15.20185, 0.0, 13.93043], [3.996833, 0.0, 18.631945], [7.397873, 0.0, 23.381944], [7.919634, 1.4955, 13.954624], [11.44987, 1.4955, 18.570971], [14.825955, 1.4955, 23.324509], [8.643244, -0.0, 18.632568], [12.045581, 0.0, 23.370572], [15.397102, -0.0, 28.066612], [15.750806, 1.4955, 18.686973], [19.1229, 1.4955, 23.431546], [2.25122, 1.4955, -0.066495], [10.155012, -0.0, 15.756522], [13.615005, 0.0, 20.453803], [16.994359, 0.0, 25.161335], [17.56942, 1.4955, 15.749673], [6.251248, 1.4955, 20.571648], [9.660676, 1.4955, 25.313496], [13.585551, -0.0, 16.860322], [16.957764, 0.0, 21.548714], [5.832397, 0.0, 26.27476], [6.387729, 1.4955, 16.696595], [9.791167, 1.4955, 21.430869], [13.007229, 1.4955, 26.259715]]}}, "run_times": ["r²SCAN relaxation of a strained layer in the DFT code, 2 runs (20 atoms): 45 to 56 s each on 16 vCPUs (AMD EPYC, Intel Xeon).", "r²SCAN bands and permittivity of a strained layer in the DFT code, 2 runs (20 atoms): 38 to 48 s each on 16 vCPUs (AMD EPYC).", "r²SCAN, HSE06, dielectric-dependent hybrid and spin–orbit levels of a strained layer in the DFT code, 2 runs (20 atoms): 27 to 89 s each on 16 vCPUs (AMD EPYC).", "r²SCAN relaxation of the superlattice (120 atoms): 49 s on 16 vCPUs (AMD EPYC)."]}